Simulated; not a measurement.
{"formula": "Mo5Si3", "space_group": "I4/mcm", "property": "an error bar on a formation energy", "method": {"name": "BEEF-vdW's ensemble, starting from the crystal as relaxed in r²SCAN", "program": "VASP 6.6.1", "settings": {"compare": "elements"}, "run_in": "BEEF-vdW", "as_run": ["Energies in BEEF-vdW, by VASP. Each spread is one standard deviation over its ensemble of functionals, with the structures and densities held.", "The crystal was relaxed again in BEEF-vdW, without spin, as its ground state had no moments, and its volume grew by 1.5%."], "by_quantity": ["formation energy: BEEF-vdW, with its ensemble's spread"], "in_general": "The crystal, its elements and competing phases are relaxed in BEEF-vdW, which has an ensemble of variants (Wellendorff et al., 2012). All variants are GGAs with the same dispersion, so their spread misses shared errors. Of our 124 nonmagnetic compounds, 65% had a measured enthalpy within one spread. BEEF-vdW's formation enthalpies averaged 0.18 eV per atom too shallow for insulators, 0.12 for carbides, nitrides and borides, and about right for intermetallics. VASP gives the energies, their parts, forces and stresses, and ASE makes the ensemble's members from the parts. Our own scripts step the structures to their minima, take differences between phases, and work out the members' spread and shares."}, "notes": ["Energies in BEEF-vdW, by VASP. Each spread is one standard deviation over its ensemble of functionals, with the structures and densities held.", "It wasn't set against any competing phase."], "values": {"formation_energy_in_BEEF-vdW_in_eV_per_atom": -0.4, "spread_of_the_formation_energy_over_BEEF-vdW's_ensemble_in_eV_per_atom": 0.168}, "structure": {"cell": {"a": 9.64, "c": 4.895}, "sites": [["Mo", "4b", 0, 0.5, 0.25], ["Mo", "16k", 0.0768, 0.2239, 0], ["Si", "4a", 0, 0, 0.25], ["Si", "8h", 0.1672, 0.6672, 0]], "relaxed_in": "r²SCAN", "starting_structure": "a measured one from the Crystallography Open Database"}, "notes_on_the_results": {"notes": ["The crystal was relaxed again in BEEF-vdW, without spin, as its ground state had no moments, and its volume grew by 1.5%.", "Formation energy: −0.400 eV per atom, with a spread of 0.168, from bcc Mo (space group Im-3m) and Si (space group Fd-3m)."], "on_the_method": {"uncertainty_of_the_calculation": {"formation energy": "0.17 eV per atom"}}}, "run_times": {"this_calculation": ["VASP, BEEF-vdW single point, 2 runs (16 atoms): 43 s (24 k-points, light settings) and 88 s (192 k-points) on 32 vCPUs.", "The learned potential PET-OMat, finite-difference Hessian to precondition DFT's relaxation (16 atoms): 9 s on 4 vCPUs (AMD EPYC).", "VASP, BEEF-vdW relaxation (16 atoms, 81 k-points, 3 steps): 2.1 min on 32 vCPUs (Intel Xeon).", "VASP, BEEF-vdW single point with its error ensemble (16 atoms, 192 k-points): 2.5 min on 32 vCPUs (AMD EPYC).", "VASP, BEEF-vdW single point with its error ensemble, 2 runs: 14 s (1 atom, 19×19×19 k-mesh) and 25 s (2 atoms, 8×8×8 k-mesh) on 16 vCPUs (AMD EPYC).", "Together these used 3.8 vCPU-hours."]}}